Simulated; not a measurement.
{"material": "amorphous SiO₂/largely crystalline HfO₂ with an oxide layer of Ti, at 10.9×10¹⁴ cations/cm²", "family": "thinner and thicker dipole layers between amorphous silica and largely crystalline hafnia", "design": {"dopant": "Ti", "codopant": null, "share": 50, "cations": 12}, "added_cations_1e14_per_cm2": {"Ti": 10.88}, "method": "Learned potentials made this structure. NEP89 quenched the two films, and PET-MAD relaxed them, and then, with every mass set to 25 u, melted the middle of the stack at 5000 K, held it at 3200 K for 4.5 ps, cooled it to 1400 K in 9 ps and then to 100 K, and relaxed it. r²SCAN at 500 eV (PAW, Γ point, dipole correction) then relaxed it for up to 12 steps, towards 0.12 eV/Å. Atoms tagged 0 stayed where the potentials put them, and those tagged 2 moved as one body. The undoped stacks' and crystalline oxides' values were calculated beforehand in the DFT code, with the same PAW files. A threshold shift is the vacuum step of a blank, which is the same stack with a layer of HfO₂, less this stack's. The blank's layer has as many cations as this one. What HSE06 adds to the blank is taken from a blank with eight. No cell was tested for whether bonds still join the silica to the hafnia.", "check_against_measurements": "At this dose the method failed its check. With La, Al and Y, mean shifts from the blank were 0.37 V off, where predicting no shift gives 0.29, though the three came out in the measured order. From the stack with no layer, which wasn't the check's zero, they were 0.20 V off. The measured values were interpolated or scaled from other doses, and the other elements and quantities are unchecked at this one. Measured with Ti alone, in other stacks: about +0.25 V for 1 nm of its oxide (Maeng et al., Applied Physics Letters 96, 082905, 2010).", "limits": "There is no silicon channel, gate metal or fixed charge, and the layer was put at the interface by hand. The potentials have no explicit long-range electrostatics. PET-MAD's energies favour large dipoles more than r²SCAN's do, so it probably exaggerates differences between layers. The slab's free faces can set its gap. The melt's height is fixed by an assumed volume for each oxide, which the added thickness mostly repeats.", "note": "This is one small glass. Its step scatters from glass to glass by 0.6 to 1.2 V, depending on the layer, so only the mean of many is a prediction. A state's shares are as the DFT code divides it among the atoms, and another division would give other shares.", "zero_of_the_shifts": "The blank only adds HfO₂ to HfO₂, which should shift nothing, yet its vacuum step lies 0.41 ± 0.05 V from that of the stack with no layer, for an unknown cause. So the zero of these shifts is unsure by about that much, and those from the blank were mostly more negative than the measured ones. This layer's mean shift is negative from the blank and positive from the stack with no layer, so the calculation doesn't show which way it moves a threshold.", "threshold_shift_of_all_cells_V": {"mean": -0.198, "standard_error": 0.073, "cells": 126, "mean_from_the_stack_with_no_layer": 0.211}, "r2SCAN": {"vacuum_step_hafnia_less_silica_eV": -1.406, "slab_gap_eV": 3.068, "highest_filled_state_shares": {"O": 0.95, "Si": 0.0, "Hf": 0.05, "Ti": 0.0}, "lowest_empty_state_shares": {"O": 0.17, "Si": 0.0, "Hf": 0.01, "Ti": 0.81}, "threshold_shift_V": -0.046, "largest_force_left_eV_per_angstrom": 0.049, "dopants": {"Ti": {"effective_coordination_number": 4.58, "oxygen_bond_angstrom": 1.891, "share_of_its_oxygens_on_Si": 0.37, "share_of_its_oxygens_on_Hf": 0.51}}, "Si_O_Si_bridges": 40, "oxygens_on_one_Si": 16, "O_O_bonds": 0}, "structure_from_the_learned_potentials": {"cell_angstrom": [10.5, 10.5, 30.0], "elements": "O Si O Si O O Si Si O Si O Si O O O O Si O O O O Si Si O O O Si O O O O O Si O O O O Si O O O O Si O O Si Si Si O O O Si O O Si O O O O O O Si Si O O O O O Si Si Si Si O O O O O Hf O Hf O Hf O O O O Hf O O O Hf O O O Hf Hf O O O O O Hf O O O Hf O O O O O Hf Hf Hf Hf Hf Hf O O Hf O O O O Hf Hf O Hf O O Hf O Hf O O O O Hf Hf Hf O O O O O O O Ti O Ti Ti O Ti O O O O O O O O Ti O O O O Ti Ti O O O Ti Ti Ti O Ti O O O Ti", "tags": "110001111000001110101000011001101010100010010100000011001001111111111100121211121111221212211211111221221222122112122122212212122222111122121211111111111111111111111111111111111111", "positions_angstrom": [[5.721, 0.575, 12.098], [6.68, 3.809, 10.651], [5.775, 4.204, 5.525], [0.482, 7.724, 6.168], [7.397, 4.171, 7.535], [2.795, 3.505, 9.886], [5.442, 0.196, 10.497], [10.12, 8.684, 14.91], [5.389, 4.684, 10.162], [7.151, 4.893, 6.088], [1.87, 5.605, 8.404], [2.647, 4.184, 8.414], [4.549, 8.046, 6.426], [10.038, 4.964, 7.4], [6.933, 2.6, 9.61], [7.134, 8.85, 12.53], [5.145, 6.257, 9.886], [0.224, 9.252, 5.624], [7.858, 7.927, 9.963], [6.677, 8.81, 7.539], [4.574, 1.448, 9.926], [1.114, 0.074, 6.077], [10.056, 5.0, 5.769], [2.691, 8.866, 8.33], [0.391, 0.531, 7.445], [7.004, 8.083, 18.904], [3.334, 2.2, 10.691], [0.072, 7.45, 7.744], [1.223, 1.496, 5.295], [10.23, 5.942, 9.952], [8.414, 6.624, 12.041], [8.544, 4.627, 5.264], [3.252, 8.481, 9.83], [0.797, 4.043, 5.288], [0.197, 10.224, 11.738], [3.434, 2.932, 5.58], [6.792, 10.299, 9.689], [5.918, 7.465, 7.057], [4.088, 4.281, 7.679], [10.306, 6.548, 5.286], [9.132, 9.781, 14.229], [8.363, 1.619, 7.63], [0.286, 5.98, 8.424], [8.064, 4.644, 10.487], [2.669, 10.062, 6.13], [7.272, 7.687, 11.465], [9.507, 0.617, 8.252], [7.537, 9.067, 8.885], [5.611, 6.534, 8.35], [2.092, 7.518, 6.116], [8.942, 9.605, 8.357], [4.738, 3.371, 6.482], [9.974, 4.852, 12.463], [9.838, 1.248, 9.736], [7.131, 2.637, 8.02], [1.788, 3.089, 7.542], [3.769, 8.976, 15.412], [5.706, 2.26, 7.253], [6.842, 6.506, 6.12], [1.898, 8.331, 17.471], [4.549, 9.354, 10.258], [9.878, 1.062, 11.34], [7.072, 0.412, 17.223], [10.477, 2.098, 15.285], [5.893, 6.934, 11.167], [3.655, 6.904, 9.958], [1.013, 6.279, 16.376], [2.131, 8.841, 10.919], [1.804, 10.246, 11.661], [9.273, 5.443, 11.148], [1.808, 2.898, 5.904], [3.081, 8.616, 6.764], [10.347, 3.337, 19.82], [1.981, 8.974, 24.732], [2.135, 2.588, 20.498], [5.481, 8.972, 24.728], [1.228, 9.01, 14.992], [2.117, 9.108, 19.377], [9.009, 3.589, 17.223], [3.732, 2.575, 24.294], [1.866, 0.094, 20.911], [3.771, 1.424, 20.464], [5.501, 7.894, 21.021], [5.432, 5.344, 21.067], [3.734, 4.044, 22.903], [7.233, 4.043, 22.912], [5.574, 4.06, 19.357], [1.99, 6.531, 24.676], [2.071, 5.288, 21.118], [0.231, 4.047, 22.915], [7.231, 2.57, 24.298], [8.993, 0.633, 20.959], [5.399, 2.613, 20.79], [8.981, 6.53, 24.683], [3.727, 6.558, 20.636], [0.286, 1.458, 20.443], [7.059, 5.485, 19.199], [2.508, 10.42, 13.09], [0.376, 5.839, 19.145], [1.985, 3.723, 24.724], [7.235, 1.318, 22.712], [5.421, 9.186, 19.509], [3.74, 6.572, 22.718], [0.224, 1.321, 22.717], [8.99, 7.966, 21.024], [5.484, 5.162, 23.2], [0.229, 9.293, 22.918], [7.234, 6.571, 22.721], [9.017, 5.503, 20.989], [3.73, 9.292, 22.911], [8.979, 3.722, 24.732], [8.916, 4.624, 19.034], [1.777, 4.239, 19.414], [3.733, 7.824, 24.304], [7.423, 7.549, 16.9], [0.231, 7.826, 24.311], [8.981, 5.162, 23.208], [4.128, 2.483, 18.605], [5.483, 1.278, 24.664], [7.232, 7.823, 24.308], [3.73, 1.318, 22.712], [6.102, 3.971, 17.235], [7.234, 9.29, 22.913], [5.483, 6.528, 24.677], [7.406, 2.976, 15.839], [0.23, 2.574, 24.302], [5.744, 6.551, 16.675], [5.482, 10.406, 23.195], [0.233, 6.573, 22.726], [8.979, 8.974, 24.736], [1.98, 10.41, 23.201], [5.479, 3.72, 24.724], [7.268, 6.886, 20.644], [5.515, 0.085, 21.052], [3.826, 7.94, 19.14], [1.92, 7.783, 20.852], [1.98, 1.282, 24.668], [8.98, 10.41, 23.201], [7.16, 1.418, 20.578], [1.984, 5.163, 23.202], [1.324, 4.198, 14.367], [8.978, 1.28, 24.675], [8.907, 6.366, 17.753], [0.138, 8.377, 19.198], [8.798, 4.108, 14.587], [5.941, 3.995, 14.726], [3.691, 5.079, 19.112], [2.466, 7.789, 15.863], [1.254, 3.651, 17.393], [0.055, 7.269, 17.704], [5.388, 2.147, 13.136], [2.185, 1.052, 10.759], [10.489, 7.06, 20.777], [6.475, 3.285, 12.143], [7.092, 1.517, 14.245], [3.359, 6.065, 15.572], [7.715, 6.709, 14.967], [5.92, 1.455, 16.685], [6.906, 9.464, 16.568], [2.677, 0.916, 16.488], [3.871, 2.595, 12.177], [4.072, 2.001, 16.797], [8.391, 1.258, 16.806], [0.304, 1.046, 18.461], [10.149, 7.237, 14.129], [6.798, 0.298, 18.848], [5.092, 5.008, 15.983], [8.879, 5.988, 13.922], [10.451, 2.271, 12.268], [3.62, 3.693, 16.194], [7.574, 3.055, 19.561], [10.352, 3.279, 13.795], [3.044, 0.055, 14.831], [1.981, 4.722, 15.933], [9.564, 8.389, 16.437], [10.297, 2.223, 17.095], [8.384, 0.787, 11.89], [3.76, 10.42, 19.108], [4.315, 1.362, 14.626], [7.695, 10.486, 13.295]]}, "structure_after_r2SCAN": {"cell_angstrom": [10.5, 10.5, 30.0], "elements": "O Si O Si O O Si Si O Si O Si O O O O Si O O O O Si Si O O O Si O O O O O Si O O O O Si O O O O Si O O Si Si Si O O O Si O O Si O O O O O O Si Si O O O O O Si Si Si Si O O O O O Hf O Hf O Hf O O O O Hf O O O Hf O O O Hf Hf O O O O O Hf O O O Hf O O O O O Hf Hf Hf Hf Hf Hf O O Hf O O O O Hf Hf O Hf O O Hf O Hf O O O O Hf Hf Hf O O O O O O O Ti O Ti Ti O Ti O O O O O O O O Ti O O O O Ti Ti O O O Ti Ti Ti O Ti O O O Ti", "tags": "110001111000001110101000011001101010100010010100000011001001111111111100121211121111221212211211111221221222122112122122212212122222111122121211111111111111111111111111111111111111", "positions_angstrom": [[5.694, 0.562, 12.07], [6.628, 3.789, 10.592], [5.775, 4.204, 5.525], [0.482, 7.724, 6.168], [7.397, 4.171, 7.535], [2.769, 3.482, 9.874], [5.416, 0.166, 10.487], [9.976, 8.601, 14.743], [5.316, 4.624, 10.106], [7.151, 4.893, 6.088], [1.87, 5.605, 8.404], [2.647, 4.184, 8.414], [4.549, 8.046, 6.426], [10.038, 4.964, 7.4], [6.915, 2.556, 9.599], [7.016, 8.801, 12.448], [5.107, 6.206, 9.856], [0.224, 9.252, 5.624], [7.815, 7.891, 9.925], [6.677, 8.81, 7.539], [4.541, 1.404, 9.887], [1.114, 0.074, 6.077], [10.056, 5.0, 5.769], [2.691, 8.866, 8.33], [0.391, 0.531, 7.445], [6.752, 7.934, 18.667], [3.293, 2.149, 10.639], [0.072, 7.45, 7.744], [1.223, 1.496, 5.295], [10.212, 5.922, 9.938], [8.373, 6.594, 11.964], [8.544, 4.627, 5.264], [3.244, 8.444, 9.814], [0.797, 4.043, 5.288], [0.122, 10.137, 11.619], [3.434, 2.932, 5.58], [6.769, 10.283, 9.679], [5.918, 7.465, 7.057], [4.088, 4.281, 7.679], [10.306, 6.548, 5.286], [9.014, 9.724, 14.081], [8.363, 1.619, 7.63], [0.286, 5.98, 8.424], [7.966, 4.68, 10.367], [2.669, 10.062, 6.13], [7.212, 7.632, 11.412], [9.507, 0.617, 8.252], [7.537, 9.067, 8.885], [5.611, 6.534, 8.35], [2.092, 7.518, 6.116], [8.942, 9.605, 8.357], [4.738, 3.371, 6.482], [9.81, 4.72, 12.367], [9.828, 1.274, 9.708], [7.131, 2.637, 8.02], [1.788, 3.089, 7.542], [3.635, 8.834, 15.255], [5.706, 2.26, 7.253], [6.842, 6.506, 6.12], [1.693, 8.152, 17.254], [4.535, 9.31, 10.27], [9.818, 0.997, 11.289], [6.917, 0.282, 17.057], [10.306, 1.977, 15.179], [5.859, 6.834, 11.15], [3.63, 6.866, 9.933], [0.787, 6.108, 16.166], [2.087, 8.771, 10.869], [1.728, 10.191, 11.55], [9.194, 5.409, 11.069], [1.808, 2.898, 5.904], [3.081, 8.616, 6.764], [10.119, 3.133, 19.51], [1.747, 8.829, 24.491], [1.908, 2.452, 20.303], [5.247, 8.826, 24.487], [1.083, 8.918, 14.817], [1.878, 8.987, 19.137], [8.834, 3.469, 17.036], [3.498, 2.429, 24.053], [1.651, -0.051, 20.693], [3.548, 1.285, 20.243], [5.268, 7.759, 20.796], [5.193, 5.208, 20.828], [3.5, 3.899, 22.662], [6.999, 3.897, 22.671], [5.349, 3.923, 19.157], [1.756, 6.386, 24.436], [1.82, 5.162, 20.882], [-0.003, 3.902, 22.675], [6.996, 2.424, 24.058], [8.766, 0.503, 20.726], [5.174, 2.476, 20.584], [8.746, 6.385, 24.443], [3.484, 6.431, 20.395], [0.073, 1.299, 20.232], [6.833, 5.346, 18.981], [2.422, 10.372, 12.976], [0.148, 5.681, 18.916], [1.751, 3.577, 24.483], [7.001, 1.172, 22.472], [5.182, 9.045, 19.29], [3.505, 6.427, 22.477], [-0.01, 1.176, 22.477], [8.762, 7.81, 20.779], [5.25, 5.016, 22.959], [-0.005, 9.147, 22.677], [7.0, 6.425, 22.48], [8.797, 5.348, 20.757], [3.496, 9.147, 22.67], [8.745, 3.576, 24.491], [8.686, 4.49, 18.814], [1.567, 4.083, 19.206], [3.498, 7.678, 24.064], [7.218, 7.445, 16.678], [-0.003, 7.68, 24.071], [8.747, 5.017, 22.967], [3.912, 2.373, 18.41], [5.248, 1.133, 24.423], [6.997, 7.677, 24.067], [3.496, 1.172, 22.471], [5.908, 3.887, 17.024], [6.999, 9.144, 22.673], [5.249, 6.383, 24.437], [7.261, 2.863, 15.731], [-0.004, 2.429, 24.061], [5.538, 6.445, 16.444], [5.248, 10.261, 22.954], [-0.001, 6.428, 22.485], [8.745, 8.828, 24.495], [1.746, 10.264, 22.96], [5.245, 3.575, 24.484], [7.032, 6.749, 20.41], [5.278, -0.048, 20.82], [3.592, 7.814, 18.914], [1.691, 7.654, 20.614], [1.745, 1.137, 24.428], [8.746, 10.264, 22.961], [6.932, 1.28, 20.354], [1.75, 5.018, 22.961], [1.194, 4.072, 14.183], [8.743, 1.134, 24.434], [8.675, 6.24, 17.528], [-0.084, 8.228, 18.968], [8.64, 4.013, 14.478], [5.734, 3.791, 14.528], [3.451, 4.957, 18.882], [2.312, 7.67, 15.647], [1.085, 3.501, 17.198], [-0.154, 7.109, 17.484], [5.336, 2.199, 13.116], [2.139, 1.001, 10.67], [10.274, 6.908, 20.539], [6.464, 3.266, 12.085], [6.998, 1.452, 14.166], [3.163, 5.946, 15.379], [7.513, 6.618, 14.75], [5.789, 1.367, 16.579], [6.734, 9.366, 16.336], [2.52, 0.812, 16.31], [3.828, 2.548, 12.126], [3.923, 1.902, 16.595], [8.253, 1.126, 16.704], [0.201, 0.814, 18.269], [10.012, 7.144, 13.985], [6.613, 0.117, 18.664], [4.901, 4.902, 15.762], [8.754, 5.873, 13.821], [10.438, 2.166, 12.217], [3.449, 3.597, 16.018], [7.335, 2.915, 19.332], [10.197, 3.169, 13.708], [2.956, -0.052, 14.7], [1.793, 4.599, 15.766], [9.389, 8.278, 16.251], [10.134, 2.07, 16.982], [8.316, 0.76, 11.813], [3.53, 10.295, 18.874], [4.233, 1.249, 14.548], [7.563, 10.442, 13.18]]}, "run_times": ["melt and quench of 2 cells with the learned potential PET-MAD, 64 runs (180 atoms): 2,387 to 5,662 s each on 4 vCPUs (AMD EPYC, Intel Xeon).", "r²SCAN relaxation, 128 runs (180 atoms): 97 to 650 s each on 16 vCPUs (AMD EPYC, Intel Xeon).", "HSE06 single point, 4 runs (180 atoms): 464 to 600 s each on 16 vCPUs (AMD EPYC)."]}